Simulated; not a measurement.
{"formula": "K3La2CeO6", "space_group": "C2/m", "property": "relaxed structure and formation energy", "method": {"name": "r²SCAN+U (U = 1 eV on Ce)", "program": "dft", "known_error": "On oxides and halides of Ce and uranium in our tests, it missed measured formation enthalpies by 0.04 eV per atom on average."}, "notes": ["A learned potential took the relaxation's first steps, and DFT finished it. No distortion of lower symmetry was looked for, except any that an order of spins or orbitals brings, so the crystal may be unstable against one.", "The hull is built from a list of measured and predicted phases of these elements, in the same method. Most of those were relaxed by a learned potential and then loosely by DFT, which in a few left the potential's cell as it was.", "The energies of the metals with a U, and of O₂, F₂ and Cl₂, each have a shift that is fitted to measured formation enthalpies.", "A label such as K1 counts that element's sites, in the structure's order.", "The formation energy is relative to bcc K, double hcp La, Ce's fitted energy and O₂'s fitted energy.", "Our list of phases has no other structure of this formula, so none was compared.", "The electrons with a U may settle in several states, and this is the lowest that a search found in this cell. The moment on Ce is the spin alone, without the orbital moment, which opposes the spin and is usually larger.", "In our tests on UO₂, CeO₂ and CeF₃, the gap in r²SCAN+U was about 1 to 3 eV too narrow (against the measured gaps in Chen and Kaltsoyannis, J. Phys. Chem. C 126, 11426, 2022; Lukens et al., Chemical Science, 2023; and Itoh et al., Journal of Luminescence, 2009).", "r²SCAN+U can choose the wrong magnetic order, or give one to a crystal that really has none."], "caution": "Some of these results are doubtful; see the notes after them.", "structure": {"cell": {"a": 6.404, "b": 11.092, "c": 6.572, "beta": 108.95}, "sites": [["K", "2a", 0, 0, 0], ["K", "4g", 0, 0.3346, 0], ["La", "4h", 0, 0.1667, 0.5], ["Ce", "2d", 0, 0.5, 0.5], ["O", "4i", 0.2344, 0, 0.6927], ["O", "8j", 0.2292, 0.3351, 0.693]], "relaxed_in": "r²SCAN+U (U = 1 eV on Ce)", "before_relaxation": {"source": "a calculated one from the Alexandria database", "space_group": "C2/m", "cell": {"a": 6.414, "b": 11.111, "c": 6.645, "beta": 108.78}, "sites": [["K", "2a", 0, 0, 0], ["K", "4g", 0, 0.3349, 0], ["La", "4h", 0, 0.1667, 0.5], ["Ce", "2d", 0, 0.5, 0.5], ["O", "4i", 0.236, 0, 0.6899], ["O", "8j", 0.2272, 0.3363, 0.6906]]}}, "values": {"formation_energy_eV_per_atom": -2.952, "energy_above_hull_meV_per_atom": 0, "band_gap_eV": 1.29, "gap_is_direct": false, "least_direct_gap_eV": 1.3, "density_g_per_cm3": 4.75, "volume_Å3_per_atom": 18.4, "magnetic_order": "ferromagnetic", "kind_of_order_is_decided_in_this_method": false, "net_moment_μB_per_formula_unit": 1.0, "dimensions_of_bonding": 3, "is_polar": false, "nearest_neighbours_Å": {"Ce–O": 2.43, "La–O": 2.46, "K–O": 2.85}, "neighbours": {"K1": "6 O (4 at 2.86 and 2 at 2.88 Å) [KO₆ octahedron, angles 80 to 100°]", "K2": "6 O (4 at 2.85 and 2 at 2.89 Å) [KO₆ octahedron, angles 80 to 100°]", "La": "6 O at 2.46 Å [LaO₆ octahedron, angles 81 to 98°]", "Ce": "6 O at 2.43 Å [CeO₆ octahedron, angles 82 to 98°]", "O1": "1 Ce at 2.43 Å, 2 La at 2.46 Å and 3 K (2 at 2.85 and 1 at 2.88 Å)", "O2": "1 Ce at 2.43 Å, 2 La at 2.46 Å and 3 K (1 at 2.85, 1 at 2.86 and 1 at 2.89 Å)"}, "shortest_distances_of_other_pairs_Å": {"K–K": 3.67, "La–La": 3.7, "La–Ce": 3.7, "K–Ce": 3.76, "K–La": 3.77}, "lowest_mixture_of_other_formulas": [{"formula": "KLaO2", "space_group": "R-3m", "share_of_atoms": 0.667, "formation_energy_eV_per_atom": -2.939, "structure_is_from": "the Materials Project"}, {"formula": "KCeO2", "space_group": "R-3m", "share_of_atoms": 0.333, "formation_energy_eV_per_atom": -2.978, "structure_is_by_analogy": true}], "energy_above_that_mixture_meV_per_atom": 0}, "notes_on_the_results": {"notes": ["The lowest orders that were compared lie within 1 meV per magnetic atom of each other, so in this method the crystal would order only below about 10 K, if at all, unless other pairs of spins couple more strongly.", "Through its 6 O, La shares edges with 3 La and 3 Ce. Through its 6 O, Ce shares edges with 6 La. That count leaves out K.", "The magnetic order is undecided, since the lowest states are too close to rank with confidence.", "Occupations of the f shells' natural orbitals, out of 1 for each spin, with U = 1 eV on Ce: Ce, majority 0.98, 0.05, 0.03 × 2, 0.01 × 3 and minority 0.04, 0.02 × 2, 0.01 × 3, 0.00.", "The band gap is indirect, from Γ to the zone-boundary point k = (0, 1, 0). Both edges of the gap belong to the majority spin. The least direct gap within one spin lies at the zone-boundary point k = (0, 1, 0). Here k is in the reciprocal axes of the conventional cell."]}, "run_times": {"relaxation_and_ground_state": ["The learned potential PET-MAD, first guess at the structure, which DFT may not use (12 atoms): 11 s on 4 vCPUs (AMD EPYC).", "r²SCAN+U single point, 13 runs: from 10 s (12 atoms, 3×3×3 k-mesh, light settings) to 75 s (24 atoms, 15 k-points, spin-polarised, light settings) on 4 vCPUs (Intel Xeon), summing to 7.8 min.", "r²SCAN+U single point, 4 runs (spin-polarised): from 20 s (24 atoms, 18 k-points, light settings) to 38 s (24 atoms, 96 k-points) on 16 vCPUs (Intel Xeon), summing to 2.1 min.", "r²SCAN+U search for the lowest filling of the orbitals, 2 runs (12 atoms, 18 k-points, spin-polarised, light settings): 17 to 18 s each on 4 vCPUs (Intel Xeon).", "r²SCAN+U relaxation (12 atoms, 36 k-points, spin-polarised, 6 steps): 69 s on 16 vCPUs (Intel Xeon).", "r²SCAN+U single point with band energies, 3 runs (12 atoms, 192 k-points, spin-polarised): from 42 s (bands at 36 k-points) to 55 s (bands at 46 k-points) on 16 vCPUs (Intel Xeon), summing to 2.3 min.", "Together these used 2.1 vCPU-hours."]}}